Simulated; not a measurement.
{"formula": "YFe2Co", "space_group": "R-3m", "property": "magnetocrystalline anisotropy and orbital moments", "method": {"name": "r²SCAN with spin–orbit coupling, in the projected form, by second variation, summed by tetrahedra, without the spins' canting", "program": "dft", "known_error": "On 20 ferromagnetic metals in our tests, given their measured structures and orders, it had the measured easy direction for 16 and the anisotropy constant within a factor of two for 10, but another order can reverse its sign. r²SCAN has no unique form for spins that can tilt. On 60 random magnets with small cells, in the DFT code but with smearing, older PAW data and coarser k-meshes, the spin–orbit part in its multicollinear form, which we trust less, differed from the projected form's by a median of 21%, and had the other sign for 6."}, "notes": ["The anisotropy field is 2K/M, the magnetic hardness is √(K/μ₀M²), and the bound on the energy product is for a coercivity as large as that field.", "The anisotropy is for 0 K, and includes the dipolar energy. We haven't tested the orbital moments against measurements.", "An element's sites are numbered as they come in the structure.", "The remaining notes are on the crystal's structure and ground state.", "r²SCAN puts the magnetic metals Cr, Fe and Co too low in energy beside many of their compounds, so one that has been made can seem unstable, most of all where that element is among its competing phases.", "r²SCAN can give a metal moments that are too large, or that the real one lacks, and can choose the wrong order."], "values": {"anisotropy_constant_MJ_per_m3": 0.19, "anisotropy_energy_meV_per_magnetic_atom": 0.025, "easy_axis": "c", "direction_is_clear_of_the_k_point_error": true, "anisotropy_field_T": 0.43, "magnetic_hardness_parameter": 0.44, "bound_on_the_energy_product_kJ_per_m3": 233, "spin_magnetisation_T": 1.11, "orbital_moments_μB": {"spins along c": {"Y1": -0.025, "Y2": -0.009, "Fe": 0.048, "Co1": 0.071, "Co2": 0.097}, "spins along a": {"Y1": -0.009, "Y2": -0.01, "Fe": 0.048, "Co1": 0.072, "Co2": 0.07}}}, "structure": {"cell": {"a": 5.156, "c": 24.219}, "sites": [["Y", "3a", 0, 0, 0], ["Y", "6c", 0, 0, 0.1421], ["Fe", "18h", 0.1657, 0.8343, 0.4141], ["Co", "3b", 0, 0, 0.5], ["Co", "6c", 0, 0, 0.3321]], "relaxed_in": "r²SCAN", "starting_structure": "a calculated one from the Open Quantum Materials Database"}, "ground_state": {"method": "r²SCAN", "program": "dft", "energy_above_hull_meV_per_atom": 56, "magnetic_order": "ferromagnetic"}, "notes_on_the_results": {"notes": ["Spin–orbit coupling is added to the collinear state by second variation. In r²SCAN the spin moments within atomic spheres are Y1 −0.36, Y2 −0.47, Fe 2.76, Co1 1.65, Co2 1.87 μB. The magnetic atoms are taken to be those of Fe, Co1 and Co2.", "The easy axis is c. Spins at right angles to it, along a, cost 0.0246 meV per magnetic atom more, so K = 0.191 MJ/m³, to within about 0.008 from the k-points and how they are summed.", "In meV per magnetic atom, the energy along a less that along c is made of +0.0266 from spin–orbit coupling in second variation with smearing, −0.0011 from removing the smearing and −0.0010 from the dipolar fields between the atoms (without a sample's shape). Half the change in each element's spin–orbit energy is Y +0.0230, Fe +0.0039, Co +0.0009. That splits what two elements cause together equally between them, and would add up to the first part if second order were exact.", "Orbital moments are means over a site's atoms, projected on orthogonalised (Löwdin) atomic orbitals, in second variation, and positive where parallel to the atom's spin.", "The dipolar part is summed over the spin density of the run without spin–orbit coupling. It leaves out each atom's field on itself, taking an atom to be all the points that lie nearest to it. With touching spheres as the atoms, it would be +0.0004 meV per magnetic atom, in place of −0.0010.", "In its projected form, r²SCAN sees the spin density only along the direction that is being tested, so a tilt of the spins away from that direction has no exchange field. Symmetry lets the spins cant when they lie along some of these directions. The projected form leaves out the energy of that canting, which can exceed the whole anisotropy, and reverse its sign.", "The finest k-mesh has 1,568 points. The directions' energies are summed on it by tetrahedra, which have no smearing but converge more slowly with the k-mesh. The density, the spin and orbital moments and the elements' shares have a Gaussian smearing of 0.1 eV. The PAW data and the cutoff, of 561 eV, are the defaults of the DFT code."]}, "run_times": {"this_property": ["r²SCAN single point (12 atoms, 196 k-points, spin-polarised): 35 s on 4 vCPUs (Intel Xeon).", "NumPy and SciPy, dipolar sum over the spin density: 8 s on 4 vCPUs (Intel Xeon).", "r²SCAN single point with force-theorem magnetic anisotropy, continued from the converged state (12 atoms, 196 k-points, 1,568-point k-mesh for the non-self-consistent bands, spin-polarised): 6.1 min on 4 vCPUs (Intel Xeon).", "Together these used 27 vCPU-minutes."]}}